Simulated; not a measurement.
{"formula": "CuBrCl", "space_group": "Cm", "property": "Bader charges", "method": {"name": "r²SCAN+U+rVV10 (U = 3 eV on Cu), with Bader's analysis of the density", "program": "our DFT code", "known_error": "In our tests on over 100 crystals, our DFT code's and VASP's mean charges of an element differed by 0.01 e in the median, and by about 0.3 e at most, in perchlorates, where our DFT code's match a calculation with all the electrons."}, "notes": ["A Bader charge is not an oxidation state: in a salt it's usually smaller, and in an alloy it also counts how the atoms share the space.", "Our own script averages the atoms' charges, and gives any maximum of the density on a bond between two like atoms of a non-metal or metalloid to those atoms.", "The remaining notes are on the crystal's structure and ground state.", "In our tests on five chlorides and bromides, the gap in r²SCAN with a U was up to 1.5 eV too narrow.", "r²SCAN+U+rVV10 can choose the wrong magnetic order, or give one to a crystal that really has none."], "caution": "The crystal's structure or ground state is in some doubt; see the notes after the results.", "values": {"mean_charges_e": {"Cu": 0.9, "Br": -0.38, "Cl": -0.52}, "mean_basin_volumes_Å3": {"Cu": 11.6, "Br": 30.3, "Cl": 27.2}}, "structure": {"cell": {"a": 6.931, "b": 3.385, "c": 6.906, "beta": 121.49}, "sites": [["Cu", "2a", 0, 0, 0], ["Br", "2a", 0.4939, 0, 0.7476], ["Cl", "2a", 0.5084, 0, 0.2278]], "relaxed_in": "r²SCAN+U+rVV10 (U = 3 eV on Cu)", "starting_structure": "a calculated one from the Open Quantum Materials Database"}, "ground_state": {"method": "r²SCAN+U+rVV10", "program": "our DFT code", "energy_above_hull_meV_per_atom": 5, "magnetic_order": "antiferromagnetic"}, "notes_on_the_results": {"notes": ["The remaining notes are on the crystal's structure and ground state.", "In its magnetic order, a distortion shifts atoms by up to 0.01 Å, which is averaged out in the structure that is given."]}, "run_times": {"this_property": ["Our DFT code, r²SCAN+U+rVV10 single point with Bader charges (12 atoms, 216 k-points, spin-polarised): 91 s on 16 vCPUs (Intel Xeon)."]}}